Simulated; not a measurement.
{"formula": "SrMoON2", "space_group": "Pmc2_1", "property": "Bader charges", "method": {"name": "r²SCAN, with Bader's analysis of the density", "program": "our DFT code", "known_error": "In our tests on over 100 crystals, our DFT code's and VASP's mean charges of an element differed by 0.01 e in the median, and by about 0.3 e at most, in perchlorates, where our DFT code's match a calculation with all the electrons."}, "notes": ["Sites are numbered by element in the order of the structure's list, and are given only where an element's atoms differ by 0.05 e or more.", "A Bader charge is not an oxidation state: in a salt it's usually smaller, and in an alloy it also counts how the atoms share the space.", "Our own script averages the atoms' charges, and gives any maximum of the density on a bond between two like atoms of a non-metal or metalloid to those atoms."], "structure": {"cell": {"a": 3.722, "b": 6.117, "c": 5.998}, "sites": [["Sr", "2a", 0, 0.1788, 0], ["Mo", "2b", 0.5, 0.3084, 0.5], ["O", "2b", 0.5, 0.0732, 0.7069], ["N", "2a", 0, 0.2495, 0.4242], ["N", "2b", 0.5, 0.4573, 0.1677]], "relaxed_in": "r²SCAN", "starting_structure": "a calculated one from the Open Quantum Materials Database"}, "values": {"mean_charges_e": {"Sr": 1.6, "Mo": 2.38, "O": -1.26, "N": -1.36}, "charges_of_unlike_sites_e": {"N1": -1.41, "N2": -1.31}, "mean_basin_volumes_Å3": {"Sr": 16.2, "Mo": 10.3, "O": 13.4, "N": 14.2}}, "ground_state": {"method": "r²SCAN", "program": "our DFT code", "energy_above_hull_meV_per_atom": 29, "magnetic_order": "none"}, "notes_on_the_results": {"notes": ["The remaining notes are on the crystal's structure and ground state.", "At its size, the gap in r²SCAN is typically 20 to 40% too narrow, by our tests, and can be under half the real one."]}, "run_times": {"this_property": ["Our DFT code, r²SCAN single point with Bader charges (10 atoms, 300 k-points): 39 s on 4 vCPUs (Intel Xeon)."]}}